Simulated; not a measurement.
{"formula": "CaPd(BO3)2", "space_group": "R-3", "property": "elastic stiffness", "method": {"name": "r²SCAN, from the stresses under strains of about 1% with the atoms relaxed, at 0 K", "program": "dft", "known_error": "In our tests of r²SCAN on semiconductors and insulators without moments, the bulk modulus was typically 6% from the measured one (167 crystals), and the shear modulus 4%, mostly too high (57)."}, "notes": ["The constants are the independent ones, in Voigt's notation, with x along a and y in the plane of a and b.", "The first three moduli are a polycrystal's, as Hill's means of Reuss's and Voigt's bounds, and they give the sound speeds and the Debye temperature. The hydrostatic bulk modulus is a single crystal's, in the limit of zero pressure. The minimum conductivity is Cahill's estimate of what vibrations alone would carry in the same solid fully disordered, at high temperature, and isn't the crystal's.", "An elastically stable crystal can still have unstable vibrations.", "The remaining notes are on the crystal's structure and ground state.", "In our tests on compounds of Rh, Ir, Pd, Pt or Au with oxygen or a halogen, the gap in r²SCAN was typically 30 to 50% narrower than HSE06's, which may itself be too wide."], "values": {"bulk_modulus_GPa": 133, "shear_modulus_GPa": 60.9, "young_modulus_GPa": 159, "poisson_ratio": 0.3, "elastically_stable": true, "elastic_constants_GPa": {"C11": 279, "C12": 98.2, "C13": 88.8, "C33": 149, "C44": 53.6, "C14": 26.2, "C15": -13.3}, "density_g_per_cm3": 4.16, "hydrostatic_bulk_modulus_GPa": 126, "bulk_modulus_bounds_GPa": [126, 140], "shear_modulus_bounds_GPa": [53.7, 68.1], "universal_anisotropy_index": 1.5, "bulk_over_shear_modulus": 2.18, "young_moduli_along_x_y_z_GPa": [192, 192, 107], "linear_compressibilities_along_x_y_z_per_TPa": [1.49, 1.49, 4.95], "longitudinal_sound_speed_km_per_s": 7.18, "transverse_sound_speed_km_per_s": 3.83, "mean_sound_speed_km_per_s": 4.28, "debye_temperature_K": 581, "minimum_lattice_thermal_conductivity_W_per_m_K": 1.7}, "structure": {"cell": {"a": 4.777, "c": 16.016}, "sites": [["Ca", "3a", 0, 0, 0], ["Pd", "3b", 0, 0, 0.5], ["B", "6c", 0, 0, 0.2341], ["O", "18f", 0.0274, 0.2999, 0.2393]], "relaxed_in": "r²SCAN", "starting_structure": "a calculated one from the Open Quantum Materials Database"}, "ground_state": {"method": "r²SCAN", "program": "dft", "energy_above_hull_meV_per_atom": 20, "magnetic_order": "none"}, "run_times": {"this_property": ["r²SCAN relaxation in a fixed cell for the elastic constants, 5 runs (10 atoms, 196 k-points): from 3 s (2 steps) to 12 s (4 steps) on 16 vCPUs, summing to 39 s."]}}